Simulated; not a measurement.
{"formula": "CsRb2KBr4", "space_group": "P2/m", "property": "band gap", "method": {"name": "HSE06, without phonons or spin–orbit coupling, but for the values that name the coupling", "program": "dft"}, "notes": ["The change that spin–orbit coupling makes to the gap is from HSE06 made self-consistent with it."], "values": {"band_gap_eV": 5.47, "gap_type": "direct", "valence_top_at": "Γ", "conduction_bottom_at": "Γ", "least_direct_gap_eV": 5.47, "band_gap_with_spin_orbit_eV": 5.3, "least_direct_gap_with_spin_orbit_eV": 5.3}, "structure": {"cell": {"a": 8.413, "b": 4.856, "c": 8.457, "beta": 109.36}, "sites": [["Cs", "1a", 0, 0, 0], ["Rb", "1e", 0.5, 0.5, 0], ["Rb", "1g", 0.5, 0, 0.5], ["K", "1f", 0, 0.5, 0.5], ["Br", "2m", 0.247, 0, 0.7367], ["Br", "2n", 0.2564, 0.5, 0.2655]], "relaxed_in": "r²SCAN+rVV10", "starting_structure": "a calculated one from the Alexandria database"}, "ground_state": {"method": "r²SCAN+rVV10", "program": "dft", "energy_above_hull_meV_per_atom": 26, "band_gap_eV": 4.8, "magnetic_order": "none"}, "notes_on_the_results": {"on_the_method": {"known_error": "In our tests on ten ionic halides to which it gave 4 to 6 eV, HSE06 was 1.1 to 2.6 eV narrower than the measured band gap."}}, "run_times": {"this_property": ["HSE06 single point (8 atoms, 16 k-points): 10 s on 16 vCPUs (AMD EPYC).", "r²SCAN+SOC single point with band energies (8 atoms, 16 k-points, with a search for the band edges over many further k-points): 9 s on 16 vCPUs (Intel Xeon).", "HSE06 single point with band energies (8 atoms, 12 k-points, bands at 6 k-points): 9 s on 16 vCPUs (AMD EPYC).", "HSE06+SOC single point (8 atoms, 12 k-points): 30 s on 16 vCPUs (Intel Xeon).", "r²SCAN single point, 2 runs (8 atoms): 7 s (32 k-points) and 19 s (120 k-points) on 4 vCPUs (Intel Xeon).", "r²SCAN single point with band energies, 2 runs (8 atoms, 32 k-points): 11 s (bands at 68 k-points) and 19 s (bands at 5 k-points) on 4 vCPUs (Intel Xeon).", "Together these used 19 vCPU-minutes."]}}